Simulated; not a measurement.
{"formula": "Rb3PrAc2Se6", "space_group": "C2/m", "property": "effective masses", "method": {"name": "r²SCAN+rVV10 without spin–orbit coupling or phonons, as the bare bands' conductivity masses, averaged over each edge's carriers at 300 K", "program": "Our DFT code and BoltzTraP2 26.3.1", "known_error": "We have no test with 4f electrons in the core, and in our tests against HSE06 with spin–orbit coupling, r²SCAN's mean masses were 8% off for the electrons of 12 semiconductors and 13% off for the holes of nine, which were mostly too light."}, "notes": ["A carrier's mass is the harmonic mean over directions.", "The distance to the next band is the least at one k-point, among the states within 0.1 eV of the edge.", "Spin–orbit coupling on its heavy atoms can change the masses markedly.", "Real 4f levels, which are left out, can lie within the gap, and then take the place of a band edge.", "Coordinates of k are in the reciprocal axes of the conventional cell.", "The remaining notes are on the crystal's structure and ground state.", "Pr is calculated as trivalent, with its 4f electrons held in the core, so their moment and levels are left out. Its PAW file is pslibrary's, regenerated with an added f projector that was set by agreement with VASP.", "The gap in r²SCAN+rVV10 is usually too narrow, but the 4f levels that are left out, above all Pr's and Tb's, can really lie inside a wide gap, and make the real one narrower still."], "structure": {"cell": {"a": 20.489, "b": 4.509, "c": 9.479, "beta": 107.18}, "sites": [["Rb", "2a", 0, 0, 0], ["Rb", "4i", 0.3329, 0, 0.6658], ["Pr", "2c", 0, 0, 0.5], ["Ac", "4i", 0.3352, 0, 0.1698], ["Se", "4i", 0.1539, 0, 0.5989], ["Se", "4i", 0.1752, 0, 0.0629], ["Se", "4i", 0.4937, 0, 0.2817]], "relaxed_in": "r²SCAN+rVV10", "starting_structure": "a calculated one from the Alexandria database"}, "values": {"electron_mass_mₑ": 0.58, "electron_masses_by_direction_mₑ": {"along b": 0.46, "at 9° from the normal to the ab plane": 0.59, "at 9° from a": 0.76}, "electron_density_of_states_mass_mₑ": 1.1, "effective_density_of_conduction_states_at_300_K_per_cm3": 2.9e+19, "conduction_bottom_at": "zone-boundary point k = (1, 0, 0)", "distance_to_the_next_conduction_band_eV": 0.34, "hole_mass_mₑ": 1.3, "hole_masses_by_direction_mₑ": {"along b": 1.0, "at 24° from [101]": 1.1, "at 18° from [10−1]": 3.2}, "hole_density_of_states_mass_mₑ": 1.9, "effective_density_of_valence_states_at_300_K_per_cm3": 6.6e+19, "valence_top_at": "Γ", "distance_to_the_next_valence_band_eV": 0.0}, "ground_state": {"method": "r²SCAN+rVV10", "program": "our DFT code", "energy_above_hull_meV_per_atom": 4, "magnetic_order_without_4f_moments": "none"}, "run_times": {"this_property": ["Our DFT code, r²SCAN+rVV10 single point with band energies, 6 runs (12 atoms, 24 k-points): from 27 s (bands at 40 k-points) to 85 s (bands at 260 k-points) on 16 vCPUs (Intel Xeon), summing to 6.3 min.", "BoltzTraP2, band interpolation and Boltzmann transport (12 atoms, 9 bands, 579 irreducible k-points): 25 s on 4 vCPUs (AMD EPYC).", "Together these used 1.7 vCPU-hours."]}}